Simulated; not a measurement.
{"formula": "BaGeO3", "space_group": "C2/c", "property": "point defect", "of": {"defect": "O vacancy", "site": ["O", "8f", 0.2212, 0.4085, 0.3885]}, "method": {"name": "DD-RSH-CAM supercell at one k-point, with the atoms held where r²SCAN left them after a search in PBEsol, and corrected for its size", "program": "VASP 6.6.1, with our DFT code for the band gap and the permittivities, and pydefect 0.10.1 for the correction", "known_error": "Seven anion vacancies' levels were 0.2 eV from measured ones on average."}, "notes": ["Charges from +2 to 0 were calculated, in a supercell of 90 atoms whose images lie 11.7 Å apart. There, at one mean-value k-point, away from Γ, VASP relaxed seven defect structures with PBEsol, and then, with r²SCAN, the best at each charge that the defect held. A relaxation stops, often at its first step in the second functional, once it is predicted to gain under 4 meV more in the first or 8 meV in the second, and that gain is counted. One that runs out of steps may have up to 50 meV left. The size correction (after Kumagai and Oba) uses a static permittivity of 7.2 to 8.8 by axis. Of three sites it is on the one that is lowest at a charge of +2, by 0.05 and 0.60 eV in PBEsol. Its other charges were started only there, and on another site its levels may differ. Of the five sites that O has, only three were calculated.", "In our tests on nine oxides of Zn, Cd or main-group metals, DD-RSH-CAM's gap was always wider than the measured one, by 0.7 eV on average. So this gap may be too wide, and levels may lie nearer one edge or both than is given.", "The remaining notes are on the crystal's structure and ground state.", "The gap in r²SCAN is typically 20 to 30% too narrow, by our tests."], "caution": "Some of these results are doubtful; see the notes after them.", "structure": {"cell": {"a": 13.221, "b": 7.651, "c": 11.681, "beta": 111.69}, "sites": [["Ba", "4c", 0.25, 0.25, 0], ["Ba", "8f", 0.0869, 0.2404, 0.4993], ["Ge", "4e", 0, 0.8319, 0.25], ["Ge", "8f", 0.1243, 0.4577, 0.2468], ["O", "4e", 0, 0.3635, 0.25], ["O", "8f", 0.0479, 0.069, 0.8919], ["O", "8f", 0.1093, 0.3078, 0.7484], ["O", "8f", 0.1253, 0.409, 0.1037], ["O", "8f", 0.2212, 0.4085, 0.3885]], "relaxed_in": "r²SCAN", "starting_structure": "a calculated one from the Alexandria database"}, "values": {"host_band_gap_eV": 7.74, "stable_charges": [2, 1, 0], "further_charges_may_be_stable": true, "transition_levels": [{"charges": "+2/+1", "above_valence_band_eV": 2.83, "below_conduction_band_eV": 4.92}, {"charges": "+1/0", "above_valence_band_eV": 3.86, "below_conduction_band_eV": 3.88}]}, "ground_state": {"method": "r²SCAN", "program": "our DFT code", "energy_above_hull_meV_per_atom": 0, "magnetic_order": "none"}, "notes_on_the_results": {"notes": ["VASP then ran DD-RSH-CAM on three of the defect's structures and on the perfect cell, with the atoms held. Those are the states that were stable in r²SCAN or might become so, and the hybrid hasn't tested any other charge. The valence-band top is the perfect cell's highest level, moved by r²SCAN's step from its k-point to the true top, and the gap of 7.7 eV is DD-RSH-CAM's by our DFT code. DD-RSH-CAM's share of exact exchange falls from 100% at short range to 34% at long range, which is the inverse of the crystal's electronic permittivity, and is half way between at 0.4 Å.", "As the Fermi level rises through the gap, the defect's charge goes from +2 to +1, then 0. (+2/+1) lies 2.83 eV above the valence-band top and 4.92 eV below the conduction-band bottom. (+1/0) lies 3.86 eV above the valence-band top and 3.88 eV below the conduction-band bottom. No negative state was found to be stable in the gap.", "Counting from the valence-band top, the study from r²SCAN's energies, in HSE06's gap of 5.4 eV, has (+2/+1) at 1.13 eV; (+1/0) at 2.03 eV. That puts (+2/+1) 4.29 eV and (+1/0) 3.39 eV below HSE06's conduction-band bottom.", "At a charge of +2, its nearest Ge (at first 1.72 Å away) moves about 0.5 Å outwards. At a charge of +1, with one unpaired electron and 71% of the atoms' spin on one Ge and one O, its nearest Ge (at first 1.72 Å away) moves about 0.05 Å outwards. At a charge of 0, its nearest Ge (at first 1.72 Å away) moves about 0.2 Å inwards.", "At a charge of 0, DD-RSH-CAM leaves a force of 1.7 eV/Å, net of any in the perfect cell, on an atom, so that state might gain up to some tenths of an eV by relaxing.", "No run was made at a negative charge, since the search stops where PBEsol shows no level of the defect's own for more electrons, so such a state isn't ruled out.", "The study in r²SCAN has these doubts, which the hybrid hasn't tested. At a charge of +2, the Ge that has lost its O may regain a fourth bond by sharing an anion from nearby. Two thirds of such vacancies relaxed to that form in our runs, but no starting structure had it, and this one may have missed it. Of eight that missed it and were repeated in a larger supercell, two reached it there, in zircon-type YVO₄ and ScVO₄, and their energies fell by 1.7 and 1.0 eV. So here the energy at +2 may be too high, and a level too low or missing."]}, "run_times": {"this_property": ["Our DFT code, r²SCAN DFPT permittivity and Born charges with their ground state (30 atoms, 18 k-points, further k-points of its own for the field's response): 48 s on 16 vCPUs (AMD EPYC).", "Our DFT code, RPA@r²SCAN dielectric matrix at one q-point with its ground state (30 atoms, 1 k-point, 2,290 empty bands, 100 eV screening cutoff): 57 s on 16 vCPUs (AMD EPYC).", "Our DFT code, DD-RSH-CAM single point (30 atoms, 15 k-points): 5.1 min on 16 vCPUs (Intel Xeon).", "Our DFT code, DD-RSH-CAM's screened stand-in single point with band energies (30 atoms, 15 k-points, bands at 1 k-point): 11 min on 16 vCPUs (Intel Xeon).", "Our DFT code, r²SCAN single point (30 atoms, 18 k-points): 13 s on 4 vCPUs (AMD EPYC).", "Our DFT code, HSE06 single point with band energies (30 atoms, 15 k-points, bands at 1 k-point): 3.1 min on 16 vCPUs (AMD EPYC).", "Our DFT code, r²SCAN single point with band energies (30 atoms, 42 k-points, bands at 4 k-points): 9 s on 16 vCPUs (AMD EPYC).", "Our DFT code, r²SCAN DFPT Γ-point phonons, permittivity and Born charges with their ground state (30 atoms, 18 k-points, further k-points of its own for the field's response): 1.8 min on 16 vCPUs (AMD EPYC).", "pydefect, finite-size charge corrections, 10 runs: 2 to 4 s each on 4 vCPUs (AMD EPYC), summing to 26 s.", "Its runs, timed or not, include those on the perfect crystal, and the semilocal search for the defect's structures."]}}